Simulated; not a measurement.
{"formula": "Hf6TaSn", "space_group": "Pm-3", "property": "orbital make-up of the electronic states", "method": {"name": "r²SCAN, with Löwdin's projections of the states", "program": "our DFT code", "known_error": "In our tests on 61 crystals, our DFT code and VASP agreed within 0.05 eV on a centre and 1 point on a share nine times in ten, but another choice of orbitals often changes a share by 10 to 60% of itself, and typically moves a centre by 0.1 eV, or by 0.3 for an early metal's d and 0.7 for a metal's p."}, "notes": ["Our DFT code projects the states on free atoms' orbitals, made orthogonal by Löwdin's method, and our own script averages over energy, so counts and shares are approximate.", "A shell's centre is the mean energy of the middle 80% of its filled states, over all its element's atoms, and its marks are the means around their 10% and 90% points. Its count includes its share of the bonds, so a formally empty shell has one too.", "Energies are from the Fermi level, and states are counted down to −17 eV. A shell may have gaps between its marks, so its centre is a mean and needn't be a level. Weight in a distant band can pull a mark far out, and the centre too.", "Densities of states are of both spins, and are converged to about 5%, except beside narrow peaks and in dips. Those at the Fermi level are averaged over about 0.1 eV, so beside a steep edge they take in its tail.", "The rest of the states lies in shells that aren't named, such as most elements' outer s, or in no orbital, as between the atoms. Most metals' empty p shells aren't projected on, so their neighbours' counts and shares take in part of that weight.", "These states are calculated without spin–orbit coupling, which would split Hf 5d, Sn 5p and Ta 5d."], "structure": {"cell": {"a": 5.562}, "sites": [["Hf", "6f", 0.2448, 0, 0.5], ["Ta", "1a", 0, 0, 0], ["Sn", "1b", 0.5, 0.5, 0.5]], "relaxed_in": "r²SCAN", "starting_structure": "a calculated one from the Alexandria database"}, "values": {"filled_shells": {"Hf 5d": {"electrons_per_atom": 3.1, "centre_eV": -1.49, "lower_mark_eV": -3.8, "upper_mark_eV": -0.2}, "Ta 5d": {"electrons_per_atom": 3.9, "centre_eV": -1.45, "lower_mark_eV": -3.0, "upper_mark_eV": -0.4}, "Sn 5s": {"electrons_per_atom": 1.3, "centre_eV": -8.31, "lower_mark_eV": -8.9, "upper_mark_eV": -4.7}, "Sn 5p": {"electrons_per_atom": 3.1, "centre_eV": -3.08, "lower_mark_eV": -5.1, "upper_mark_eV": -1.1}}, "states_at_the_fermi_level_per_eV_per_atom": 1.18, "mean_states_per_eV_per_atom_in_ranges_from_the_fermi_level": {"−1.5 to 0 eV": 1.17, "−0.3 to 0 eV": 1.34, "0 to 0.3 eV": 1.22, "0 to 1.5 eV": 0.88}, "shares_at_the_fermi_level_percent": {"Hf 5d": 78, "Ta 5d": 8, "Sn 5p": 2, "the rest": 12}, "states_at_the_fermi_level_per_eV_per_atom_of_its_element": {"Hf 5d": 1.22, "Ta 5d": 0.77, "Sn 5s": 0.026, "Sn 5p": 0.22}}, "ground_state": {"method": "r²SCAN", "program": "our DFT code", "energy_above_hull_meV_per_atom": 89, "magnetic_order": "none"}, "notes_on_the_results": {"notes": ["Within 1.5 eV of the Fermi level the density of states, per eV and atom and averaged over about 0.1 eV, is highest (1.46) at −0.45 eV. It stays above half of that from −1.93 to +0.68 eV, which reaches beyond those 1.5 eV. Within 1.5 eV of the Fermi level it is lowest (0.46) at +0.80 eV."]}, "run_times": {"this_property": ["Our DFT code, r²SCAN single point with density of states (8 atoms, 7×7×7 k-mesh, 12×12×12 k-mesh for the density of states): 71 s on 4 vCPUs (Intel Xeon)."]}}